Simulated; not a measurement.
{"formula": "BaNb2V2O11", "space_group": "R-3m", "property": "point defect", "of": {"defect": "Ba vacancy"}, "method": {"name": "HSE06 supercell at one k-point, with the atoms held where r²SCAN left them after a search in PBEsol, and corrected for its size", "program": "VASP 6.6.1, with our DFT code for the band gap and the permittivities, and pydefect 0.10.1 for the correction", "known_error": "This sort of defect wasn't checked systematically, but donors' levels deeper than 0.1 eV were 0.3 eV from measured ones on average, and anion vacancies' 0.5 eV."}, "notes": ["Charges from +2 to −2 were calculated, in a supercell of 48 atoms whose images lie 9.6 Å apart. There, at one mean-value k-point, away from Γ, VASP relaxed 27 defect structures with PBEsol, and then, with r²SCAN, the best at each charge that the defect held. A relaxation stops, often at its first step in the second functional, once it is predicted to gain under 4 meV more in the first or 8 meV in the second, and that gain is counted. One that runs out of steps may have up to 50 meV left. The size correction (after Kumagai and Oba) uses a static permittivity taken as 14 to over 200 by axis. In our DFT code's perturbation theory with r²SCAN a polar vibration is imaginary, at 40i cm⁻¹, so the crystal has no static permittivity of its own, and that vibration is taken as real and very soft.", "Only the nearest neighbours are listed, so longer bonds may be left out.", "The remaining notes are on the crystal's structure and ground state.", "In our tests on thirteen oxides of pentavalent V, the gap in r²SCAN was from 13% narrower than the measured one to 30% wider, and more often wider."], "caution": "Some of these results are doubtful; see the notes after them.", "structure": {"cell": {"a": 5.556, "c": 28.258}, "sites": [["Ba", "3a", 0, 0, 0], ["Nb", "6c", 0, 0, 0.1306], ["V", "6c", 0, 0, 0.3982], ["O", "6c", 0, 0, 0.3402], ["O", "9d", 0.5, 0, 0.5], ["O", "18h", 0.1616, 0.8384, 0.0831]], "relaxed_in": "r²SCAN", "starting_structure": "a calculated one from the Materials Project"}, "values": {"stable_charges": null, "transition_levels": null}, "ground_state": {"method": "r²SCAN", "program": "our DFT code", "energy_above_hull_meV_per_atom": 0, "magnetic_order": "none"}, "notes_on_the_results": {"notes": ["By its imaginary polar vibration the perfect crystal would distort at 0 K, and these numbers are for the undistorted form.", "The defect's levels aren't settled, since at a charge of +2 and +1 the whole cell rearranged. Started from the same rearrangement, the perfect supercell gains nothing that matters in PBEsol, so the rearrangement is the defect's own, and reaches too far for this cell. The study goes on without counting those runs of the defect, so none of the numbers below is settled. That leaves no calculated state at a charge of +1, though one there may be stable. It may lie far lower, so any formation energy below may be far too high, and any charge beyond those that were calculated is a guess.", "VASP then ran HSE06 on four of the defect's structures and on the perfect cell, with the atoms held. Those are the states that were stable in r²SCAN or might become so, and the hybrid hasn't tested any other charge. The valence-band top is the perfect cell's highest level, moved by r²SCAN's step from its k-point to the true top, and the gap of 3.6 eV is HSE06's by our DFT code.", "As the Fermi level rises through the gap, the defect's charge goes from 0 to −2. (0/−2) lies 1.06 eV above the valence-band top and 2.51 eV below the conduction-band bottom. It takes more than one electron at once (negative U), and there the charge −1 lies 0.64 eV higher.", "Counting from the valence-band top, the study from r²SCAN's energies, in the same gap, has (0/−2) at 1.02 eV.", "At a charge of −2, its 12 nearest O (at first 2.82 to 3.21 Å away) move about 0.1 Å outwards. At a charge of 0, one O atom nearby moves 1.1 Å, and then has 1 O at 1.48 Å, while 2 other O atoms move 0.7 Å.", "At a charge of 0, HSE06 leaves a force of 1.0 eV/Å, net of any in the perfect cell, on an atom, so that state might gain up to some tenths of an eV by relaxing.", "At a charge of +2 at least one starting structure didn't settle, or rearranged the whole cell, and is left out. At a charge of 0 or above, the vacancy's holes can bond the anions around it in many ways. So further starting structures brought those anions together, or moved one towards the empty site. The most promising new structures, if any, were also relaxed in r²SCAN, and count where it finds them clearly lower. A still lower one isn't ruled out.", "These further numbers aren't settled. A state at a charge of +1 isn't counted, since the whole cell rearranged. If it is counted, then by HSE06's own states, at +1, 0, −1 and −2, (+1/0) lies 1.04 eV above the valence-band top."]}, "run_times": {"this_property": ["Our DFT code, r²SCAN single point (16 atoms, 32 k-points): 9 s on 4 vCPUs (AMD EPYC).", "Our DFT code, HSE06 single point (16 atoms, 32 k-points): 33 s on 16 vCPUs (AMD EPYC).", "Our DFT code, r²SCAN single point with band energies (16 atoms, 81 k-points, bands at 4 k-points): 10 s on 4 vCPUs (AMD EPYC).", "Our DFT code, r²SCAN DFPT Γ-point phonons, permittivity and Born charges with their ground state (16 atoms, 64 k-points, further k-points of its own for the field's response): 32 s on 16 vCPUs (AMD EPYC).", "pydefect, finite-size charge corrections, 33 runs: 2 to 12 s each on 4 vCPUs (AMD EPYC), summing to 2.0 min.", "Its runs, timed or not, include those on the perfect crystal, and the semilocal search for the defect's structures."]}}